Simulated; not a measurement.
{"material": "amorphous Ta₅₂Ge₂₇Pb₂₁ oxide", "family": "optical oxide films and glasses", "design": {"base": "Ta", "second": "Ge", "second_percent": 27, "third": "Pb", "third_percent": 21, "fourth": null, "fourth_percent": 0}, "nominal_atomic_percent": {"Ge": 8.85, "O": 67.21, "Pb": 6.89, "Ta": 17.05}, "method": "One cell of this glass, which learned potentials quenched from the melt and DFT then relaxed. One cell's values scatter about the glass's. Springs kept the hot anions from pairing. So fast a quench leaves more disorder than a real glass has, and the composition may really crystallise or unmix. VASP then calculated the cells in r²SCAN+rVV10 at one k-point, without spin. A cell counts as relaxed if no force is over 0.15 eV/Å. A learned potential proposes how the ions follow a strain or a field, and directions in which it slides are pinned. That can leave one cell's modulus a fifth too high. The moduli are Voigt's averages, an upper bound. Neighbours are counted within 1.32 times the cation's usual distance to its three nearest anions, and their means are over the cations. The mean bond length averages each kind of bond's median. The formation energy is from the elements' crystals and molecules, whose runs had their own cutoff and k-meshes, with no correction. The electrons' responses are plain r²SCAN's. The spectrum is of independent electrons on a finer mesh, with the empty bands raised by HSE06's shift. Tauc's line is fitted where α is 30,000 to 200,000 per cm, and no gap is given where it ends well below the cells' lowest transitions. The index is at 633 nm, from ε∞ in a finite field, with that spectrum's dispersion.", "check_against_measurements": {"summary": "Against measurements on dense films and bulk glasses of oxides and oxynitrides, this method's mean error, and its root-mean-square error in a change, were: density 1% low and 5% (45 cases); Young's modulus 18% low and 21% (29 cases); index 1% high and 3% (34 cases); dielectric constant κ 3% low and 37% (76 cases); Tauc gap 13% low and 23% (31 cases, and 1 with no value). Over amorphous materials of all sorts, they were 1% high and 2% for 50 bond lengths, and 1% high and 13% for 53 coordination numbers. No formation energy or thermal conductivity was compared.", "properties": {"density": {"bar": "met", "least_change_taken_as_resolved": "12%"}, "Young's modulus": {"bar": "missed, with an error in a change of 21% (23% among films), against a bar of 11% and 64% for predicting no change", "least_change_taken_as_resolved": "26%"}, "refractive index": {"bar": "missed, with an error in a change of 4.1% among films, against a bar of 3.5% and 19% for predicting no change", "least_change_taken_as_resolved": "7%"}, "dielectric constant κ": {"bar": "missed, with an error in a change of 37% (45% among films), against a bar of 15% and 90% for predicting no change", "least_change_taken_as_resolved": "57%"}, "Tauc gap": {"bar": "missed, with an error in a change of 23%, against a bar of 9% and 39% for predicting no change", "least_change_taken_as_resolved": "26%"}, "mean bond length": {"bar": "missed, with an error in a change of 2.7% among films, against a bar of 2% and 22% for predicting no change", "least_change_taken_as_resolved": "4%"}, "mean coordination number": {"bar": "missed, with an error in a change of 13% (15% among films), against a bar of 10% and 69% for predicting no change", "least_change_taken_as_resolved": "17%"}}}, "atoms_in_the_cell": {"Ge": 9, "O": 65, "Pb": 7, "Ta": 16}, "density_g_per_cm3": 6.511, "mean_coordination": 5.156, "mean_bond_length_angstrom": 2.055, "formation_energy_ev_per_atom": -2.416, "failures": ["It gave no elastic constants. They came out unstable, which this method's noise can cause."], "structure_from_the_learned_potential": {"cubic_cell_side_angstrom": 11.606, "positions_angstrom": {"Ge": [[5.763, 8.358, 6.08], [11.151, 1.245, 2.926], [11.104, 4.409, 2.565], [2.593, 1.038, 8.482], [6.744, 6.527, 0.338], [6.878, 0.142, 2.656], [2.451, 4.843, 1.115], [8.992, 8.38, 6.021], [9.186, 11.191, 4.646]], "O": [[2.089, 10.636, 4.85], [6.528, 4.786, 0.414], [4.311, 1.337, 8.502], [2.96, 1.458, 3.511], [9.983, 5.257, 1.578], [7.155, 11.38, 7.465], [11.441, 10.934, 11.286], [9.555, 9.512, 4.795], [6.597, 7.321, 10.371], [10.449, 2.766, 2.536], [8.663, 4.82, 9.866], [5.375, 0.959, 3.014], [9.932, 0.01, 3.11], [7.483, 11.493, 4.285], [0.733, 0.605, 1.879], [8.309, 6.988, 0.875], [8.004, 9.986, 9.711], [11.366, 5.317, 10.866], [6.306, 8.556, 7.81], [10.234, 7.142, 5.806], [7.092, 3.512, 2.985], [7.162, 3.016, 8.992], [10.661, 3.077, 9.487], [8.903, 2.847, 4.925], [10.919, 5.093, 4.182], [0.266, 1.326, 4.542], [2.555, 2.436, 6.026], [6.638, 10.164, 1.928], [8.193, 6.68, 7.852], [8.66, 2.94, 0.115], [2.748, 6.505, 1.258], [11.066, 7.791, 0.587], [10.682, 10.892, 8.498], [0.948, 4.933, 8.412], [1.54, 5.329, 5.671], [3.057, 0.882, 0.706], [3.792, 9.493, 2.028], [2.055, 0.149, 9.894], [7.793, 1.107, 1.568], [2.329, 4.32, 11.035], [5.53, 2.212, 0.674], [9.374, 7.57, 10.058], [2.239, 0.106, 6.976], [9.643, 0.421, 6.095], [6.93, 4.578, 6.235], [0.036, 3.031, 6.514], [5.67, 7.266, 1.521], [8.962, 9.171, 7.577], [9.214, 4.058, 7.255], [5.391, 8.846, 4.337], [0.672, 7.328, 3.395], [1.798, 2.611, 8.645], [0.62, 2.275, 11.225], [1.995, 9.446, 8.259], [1.454, 8.082, 5.918], [3.645, 3.694, 1.789], [4.32, 9.504, 6.571], [5.819, 5.172, 8.361], [3.544, 4.431, 7.52], [9.127, 1.651, 8.04], [7.424, 7.837, 5.466], [8.732, 0.725, 10.166], [1.141, 4.22, 2.101], [4.717, 4.01, 5.031], [4.817, 6.863, 5.992]], "Pb": [[6.363, 2.377, 5.083], [0.107, 9.274, 9.514], [1.57, 8.351, 1.581], [8.438, 5.097, 4.348], [4.762, 3.411, 9.606], [9.112, 10.851, 0.22], [5.448, 10.737, 8.63]], "Ta": [[3.999, 1.872, 1.91], [7.74, 4.89, 8.188], [5.032, 5.083, 6.475], [5.366, 8.858, 2.494], [2.442, 9.598, 6.514], [9.88, 2.469, 6.448], [7.112, 3.085, 1.197], [9.993, 6.501, 0.003], [8.866, 2.707, 9.852], [8.864, 11.302, 8.355], [1.736, 3.947, 6.951], [0.351, 6.709, 5.036], [2.025, 0.927, 5.021], [0.684, 3.948, 10.012], [7.809, 8.135, 9.087], [1.184, 0.606, 11.573]]}}, "structure_relaxed_by_dft": {"cubic_cell_side_angstrom": 11.549, "positions_angstrom": {"Ge": [[5.702, 8.308, 5.995], [11.037, 1.251, 2.928], [11.052, 4.381, 2.533], [2.58, 1.039, 8.463], [6.657, 6.478, 0.278], [6.828, 0.155, 2.653], [2.469, 4.872, 1.131], [8.926, 8.239, 5.983], [9.135, 11.038, 4.622]], "O": [[1.999, 10.632, 4.827], [6.452, 4.732, 0.308], [4.306, 1.316, 8.454], [2.901, 1.507, 3.535], [9.897, 5.266, 1.606], [7.094, 11.387, 7.415], [11.385, 10.897, 11.291], [9.5, 9.355, 4.725], [6.536, 7.292, 10.259], [10.338, 2.754, 2.462], [8.678, 4.82, 9.774], [5.36, 1.017, 3.088], [9.872, 11.505, 3.091], [7.429, 11.379, 4.279], [0.746, 0.622, 1.95], [8.218, 6.937, 0.842], [7.93, 9.941, 9.626], [11.342, 5.301, 10.884], [6.252, 8.499, 7.723], [10.21, 7.042, 5.811], [7.068, 3.542, 2.94], [7.17, 3.013, 8.879], [10.668, 3.068, 9.428], [8.834, 2.715, 4.877], [10.921, 4.982, 4.19], [0.14, 1.408, 4.587], [2.574, 2.415, 6.068], [6.543, 10.158, 1.853], [8.222, 6.674, 7.741], [8.648, 2.939, 0.083], [2.689, 6.552, 1.241], [10.961, 7.803, 0.601], [10.626, 10.787, 8.511], [0.987, 4.971, 8.411], [1.62, 5.317, 5.65], [3.055, 0.932, 0.758], [3.708, 9.483, 2.003], [2.05, 0.16, 9.89], [7.774, 1.116, 1.576], [2.404, 4.304, 10.994], [5.502, 2.186, 0.692], [9.327, 7.545, 9.989], [2.134, 0.117, 6.975], [9.603, 0.305, 6.092], [6.923, 4.54, 6.175], [0.084, 3.058, 6.541], [5.575, 7.228, 1.442], [8.888, 9.147, 7.487], [9.218, 3.998, 7.153], [5.386, 8.841, 4.264], [0.646, 7.239, 3.345], [1.828, 2.633, 8.667], [0.63, 2.3, 11.243], [2.023, 9.387, 8.239], [1.416, 8.061, 5.862], [3.686, 3.773, 1.861], [4.278, 9.478, 6.479], [5.846, 5.195, 8.286], [3.582, 4.41, 7.545], [9.166, 1.633, 7.971], [7.354, 7.728, 5.396], [8.685, 0.718, 10.08], [1.139, 4.161, 2.044], [4.709, 3.885, 5.055], [4.74, 6.816, 5.88]], "Pb": [[6.326, 2.21, 5.248], [0.168, 9.206, 9.543], [1.489, 8.394, 1.614], [8.379, 5.013, 4.296], [4.766, 3.44, 9.58], [9.056, 10.768, 0.211], [5.408, 10.681, 8.607]], "Ta": [[3.987, 1.931, 1.97], [7.767, 4.868, 8.087], [5.021, 5.056, 6.428], [5.293, 8.824, 2.423], [2.398, 9.569, 6.474], [9.899, 2.391, 6.358], [7.1, 3.068, 1.176], [9.926, 6.482, 0.002], [8.865, 2.693, 9.766], [8.828, 11.23, 8.264], [1.761, 3.959, 6.961], [0.359, 6.63, 5.001], [1.937, 0.973, 5.03], [0.726, 3.947, 10.0], [7.767, 8.1, 8.998], [1.197, 0.626, 0.032]]}}, "run_times": ["melt and quench on the learned potential PET-MAD-S 1.6 (with VASP's single points, to correct its pressure), 6 runs (97 to 104 atoms): 6,220 to 12,089 s each on 4 vCPUs (AMD EPYC, Intel Xeon).", "r²SCAN+rVV10 relaxation in VASP, 6 runs (97 to 104 atoms): 1,421 to 7,437 s each on 16 vCPUs (AMD EPYC, Intel Xeon).", "r²SCAN response to a field in VASP, 4 runs (97 to 104 atoms): 2,413 to 4,339 s each on 16 vCPUs (AMD EPYC).", "r²SCAN+rVV10 force constants in VASP, 4 runs (97 to 104 atoms): 1,417 to 1,816 s each on 16 vCPUs (AMD EPYC).", "r²SCAN+rVV10 elastic constants in VASP, 5 runs (97 to 104 atoms): 2,643 to 6,429 s each on 16 vCPUs (AMD EPYC, Intel Xeon).", "HSE06 levels in VASP, 4 runs (97 to 104 atoms): 402 to 882 s each on 16 vCPUs (AMD EPYC).", "r²SCAN optical spectrum in VASP, 4 runs (97 to 104 atoms): 1,239 to 1,542 s each on 16 vCPUs (AMD EPYC).", "r²SCAN response to a field in VASP (again, by damped steps, as the Born charges had missed their sum rule), 3 runs (97 to 104 atoms): 4,356 to 5,672 s each on 16 vCPUs (AMD EPYC, Intel Xeon).", "r²SCAN+rVV10 elastic constants in VASP, with no result: 2,916 s on 16 vCPUs (AMD EPYC)."]}